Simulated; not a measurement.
{"formula": "LaRuGa2", "space_group": "Pnma", "property": "plasma frequency and Fermi velocity", "method": {"name": "r²SCAN", "program": "The DFT code and BoltzTraP2 26.3.1", "known_error": "In our tests on 28 metals, its plasma frequencies missed the measured ones by 13% in the median and were mostly too high, most of all in the magnets Fe and FeSn, at 1.7 and 2.6 times the measured."}, "notes": ["BoltzTraP2 interpolated the bands from 784 irreducible k-points. The sums over the Fermi surface are at 300 K, without spin–orbit coupling. The plasma frequency is Drude's, unscreened. All electrons are taken to have one mean free path λ, which isn't calculated. Correlations that make electrons heavier are left out."], "structure": {"cell": {"a": 7.519, "b": 6.766, "c": 6.253}, "sites": [["La", "4c", 0.0409, 0.25, 0.1028], ["Ru", "4c", 0.3481, 0.25, 0.8439], ["Ga", "8d", 0.1467, 0.0594, 0.5862]], "relaxed_in": "r²SCAN", "starting_structure": "a calculated one from the Open Quantum Materials Database"}, "values": {"plasma_frequency_eV": 1.67, "rms_fermi_velocity_1e5_m_per_s": 3.07, "resistivity_times_mean_free_path_1e-16_ohm_m2": 59.4, "lowest_plasma_frequency_eV": 1.1, "highest_plasma_frequency_eV": 2.35, "resistivity_times_mean_free_path_along_best_axis_1e-16_ohm_m2": 30.8, "resistivity_times_mean_free_path_along_worst_axis_1e-16_ohm_m2": 143}, "ground_state": {"method": "r²SCAN", "program": "dft", "energy_above_hull_meV_per_atom": 0, "magnetic_order": "none"}, "notes_on_the_results": {"notes": ["The plasma frequency is 2.35 eV along a, 1.29 along c and 1.10 along b, with a root mean square of 1.67. On their own k-mesh, these sums have 0.23 states per eV and atom at the Fermi level.", "The resistivity times λ is 30.8 × 10⁻¹⁶ Ω m² along a, 90.4 along c and 143 along b, with a harmonic mean of 59.4."]}, "run_times": {"this_property": ["r²SCAN single point with band energies, 7 runs (16 atoms, 150 k-points): from 15 s (bands at 54 k-points) to 53 s (bands at 784 k-points) on 16 vCPUs (AMD EPYC), summing to 3.7 min.", "BoltzTraP2, band interpolation and Boltzmann transport, 4 runs (16 atoms, 6 bands): from 2 s (54 irreducible k-points) to 5 s (784 irreducible k-points) on 4 vCPUs (AMD EPYC), summing to 11 s.", "Together these used 59 vCPU-minutes."]}}